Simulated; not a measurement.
{"formula": "CuGaS2", "space_group": "I-42d", "property": "the optical frequencies, with the atoms that move in each", "method": {"name": "lattice dynamics at Γ, starting from the crystal as relaxed in optB88-vdW", "program": "VASP 6.6.1", "run_in": "optB88-vdW", "as_run": ["VASP calculated the vibrations at Γ from displacements in optB88-vdW, for the relaxed crystal."], "in_general": "The harmonic frequencies at the zone centre of the primitive cell are calculated in the ground state's own method and magnetic order, for a metal or an insulator. They leave out the longitudinal shift, anharmonicity and the rest of the zone, so they can't show that a crystal is stable. Against 15 or more crystals' measurements, r²SCAN's and HSE06's highest frequency was typically 2 or 3% off, more if soft. Our DFT code gives the force constants, or VASP the forces on displaced atoms, from which our own scripts take them. The scripts impose the crystal's symmetry and the acoustic sum rule, and find the modes."}, "notes": ["VASP calculated the vibrations at Γ from displacements in optB88-vdW, for the relaxed crystal."], "values": {"lowest_optical_vibration_at_Γ_in_cm⁻¹": 76, "highest_vibration_at_Γ_without_the_longitudinal_shift_in_cm⁻¹": 341}, "structure": {"cell": {"a": 5.373, "c": 10.626}, "sites": [["Cu", "4a", 0, 0, 0], ["Ga", "4b", 0, 0, 0.5], ["S", "8d", 0.2486, 0.25, 0.125]], "relaxed_in": "optB88-vdW", "starting_structure": "a measured one from the Crystallography Open Database"}, "notes_on_the_results": {"notes": ["Optical vibrations at Γ in cm⁻¹, each with the element that has the largest share of its kinetic energy: 76 (×2, 75% Cu), 93 (51% Cu), 101 (75% Cu), 113 (×2, 57% Ga), 163 (×2, 48% Cu), 192 (65% Ga), 246 (73% S), 259 (×2, 78% S), 285 (100% S), 292 (100% S), 312 (×2, 68% S), 325 (100% S), 332 (×2, 81% S), 337 (81% S), 341 (84% S). In a polar crystal these are the transverse frequencies.", "Each element's frequency in cm⁻¹, if one of its atoms moved in every primitive cell, all in step, with the other atoms held, as a root mean square over sites and directions: Cu 128, Ga 192 and S 279. The root mean square of all the frequencies at Γ, with the three acoustic ones as zero, is 229 cm⁻¹."]}, "run_times": {"this_calculation": ["VASP, optB88-vdW forces in one displaced cell for Γ phonons, 12 runs (8 atoms, 245 k-points): 86 s to 3.9 min each on 16 vCPUs, summing to 35 min."]}}